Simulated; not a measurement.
{"formula": "KYbP2O7", "space_group": "P2_1/c", "property": "relaxed structure and formation energy", "method": {"name": "r²SCAN", "program": "our DFT code", "known_error": "On oxides and halides in our tests, it missed measured formation enthalpies by 0.07 eV per atom and volumes by 1% on average. Its competing phases and elements may have used any of our builds. Put on one zero, their energies agreed within 0.13 meV per atom in nine of ten, but about one magnetic run in fifty ended in another state."}, "notes": ["The values with spin–orbit coupling rest on a further run, with no atom moved and the spins started along c. All the others leave it out. In our tests on six compounds, our DFT code and VASP differed by 0.01 eV per atom on average in the coupling's effect on the formation energy.", "The hull is built from a list of measured and predicted phases of these elements, in the same method. Most of those were relaxed by a learned potential and then loosely by DFT, which in a few left the potential's cell as it was.", "A label such as P1 counts that element's sites, in the structure's order.", "The formation energy is relative to bcc K, fcc Yb, black P (measured enthalpies usually start from red P or else from white P, which lies higher) and O₂ molecules.", "Our list of phases has no other structure of this formula, so none was compared.", "r²SCAN binds trivalent Yb too weakly, by about 0.6 eV for each Yb atom beyond its usual error, and divalent YbCl₂ by 0.4, in our tests against measurement. It also puts Yb's filled 4f levels too high, which narrows the gap of a compound of divalent Yb or closes it.", "Beside the open 4f shell of trivalent Ce, Eu or Yb, the gap in r²SCAN usually opens at the 4f levels, and was 4 to 8 times too narrow in our tests on five oxides.", "With spin–orbit coupling a gap in r²SCAN is usually too narrow, so it needn't be nearer the real one than the gap without.", "r²SCAN can choose the wrong magnetic order, or give one to a crystal that really has none."], "caution": "Some of these results are doubtful; see the notes after them.", "structure": {"cell": {"a": 7.543, "b": 10.844, "c": 8.601, "beta": 107.43}, "sites": [["K", "4e", 0.1715, 0.1792, 0.0686], ["Yb", "4e", 0.2323, 0.5951, 0.2532], ["P", "4e", 0.131, 0.6028, 0.8139], ["P", "4e", 0.4461, 0.6437, 0.6939], ["O", "4e", 0.0124, -0.0017, 0.2099], ["O", "4e", 0.0717, 0.7298, 0.74], ["O", "4e", 0.1344, 0.5962, 0.9893], ["O", "4e", 0.3337, 0.6132, 0.5207], ["O", "4e", 0.3404, 0.5775, 0.8104], ["O", "4e", 0.3612, 0.087, 0.7572], ["O", "4e", 0.4581, 0.7197, 0.2358]], "relaxed_in": "r²SCAN", "before_relaxation": {"source": "a measured one from the Crystallography Open Database", "space_group": "P2_1/c", "cell": {"a": 7.538, "b": 10.832, "c": 8.537, "beta": 106.77}, "sites": [["K", "4e", 0.1807, 0.1779, 0.0659], ["Yb", "4e", 0.2322, 0.597, 0.2512], ["P", "4e", 0.1311, 0.6007, 0.8124], ["P", "4e", 0.4456, 0.6422, 0.6902], ["O", "4e", 0.0128, 0.001, 0.2103], ["O", "4e", 0.0713, 0.7264, 0.7388], ["O", "4e", 0.1354, 0.5945, 0.9884], ["O", "4e", 0.3339, 0.6144, 0.518], ["O", "4e", 0.3388, 0.5753, 0.8055], ["O", "4e", 0.364, 0.0855, 0.7624], ["O", "4e", 0.4586, 0.7223, 0.2327]]}}, "values": {"formation_energy_eV_per_atom": -2.799, "energy_above_hull_meV_per_atom": 0, "cohesive_energy_eV_per_atom": 5.48, "band_gap_eV": 0.93, "gap_is_direct": false, "least_direct_gap_eV": 0.97, "density_g_per_cm3": 3.82, "volume_Å3_per_atom": 15.25, "magnetic_order": "ferromagnetic", "kind_of_order_is_decided_in_this_method": false, "net_moment_μB_per_formula_unit": 1.0, "formation_energy_with_spin_orbit_eV_per_atom": -2.81, "band_gap_with_spin_orbit_eV": 0.76, "dimensions_of_bonding": 3, "is_polar": false, "nearest_neighbours_Å": {"P–O": 1.5, "Yb–O": 2.17, "K–O": 2.76}, "neighbours": {"K": "10 O at 2.76 to 3.54 Å [1 more O at 3.72 Å]", "Yb": "6 O at 2.17 to 2.24 Å [YbO₆ octahedron, angles 84 to 102°]", "P1 and P2": "4 O at 1.50 to 1.62 Å", "O1 and O2": "1 P at 1.52 to 1.53 Å, 1 Yb at 2.23 to 2.24 Å and 2 K at 2.76 to 3.06 Å", "O3 and O4": "1 P at 1.50 to 1.51 Å, 1 Yb at 2.17 to 2.21 Å and 1 K at 3.29 to 3.47 Å", "O5": "2 P at 1.61 and 1.62 Å (127° apart)", "O6": "1 P at 1.52 Å, 1 Yb at 2.20 Å and 2 K at 3.12 and 3.54 Å", "O7": "1 P at 1.52 Å, 1 Yb at 2.21 Å and 1 K at 2.83 Å"}, "shortest_distances_of_other_pairs_Å": {"K–P": 3.5, "K–Yb": 3.91}, "lowest_mixture_of_other_formulas": [{"formula": "YbPO4", "space_group": "I4_1/amd", "share_of_atoms": 0.545, "formation_energy_eV_per_atom": -3.079, "structure_is_from": "the Materials Project"}, {"formula": "KPO3", "space_group": "P2_1/c", "share_of_atoms": 0.455, "formation_energy_eV_per_atom": -2.45, "structure_is_from": "the Materials Project"}], "energy_above_that_mixture_meV_per_atom": -5}, "measured": ["Measured at 298 K: a = 7.538 Å, b = 10.832 Å, c = 8.537 Å and β = 106.77° (Horchani-Naifer and Férid, Acta Crystallographica E, 2007; COD 2212297). The relaxed volume is 0.6% larger. In the measured cell, the relaxed fractional coordinates put every atom within 0.08 Å of its measured place.", "Measured: volume 15.17 Å³/atom (298 K, diffraction)."], "notes_on_the_results": {"notes": ["DFT reaches this structure both by itself and after a learned potential has taken the relaxation's first steps. No distortion of lower symmetry was looked for, except any that an order of spins or orbitals brings, so the crystal may be unstable against one.", "The lowest orders that were compared lie within 1 meV per magnetic atom of each other, so in this method the crystal would order only below about 10 K, if at all, unless other pairs of spins couple more strongly.", "Through its 6 O, Yb shares corners with 6 P. Through its 4 O, each P shares corners with 3 Yb and 1 P (P–O–P 127°). That count leaves out K.", "The relaxed crystal is itself among the listed phases, one from the Materials Project, and the Materials Project or the COD lists a sample in its space group.", "The magnetic order is undecided, since the lowest states are too close to rank with confidence.", "The gap depends on the order: in r²SCAN and on the same k-points, another state, with opposed spins and no net moment, has a gap that is 0.07 eV wider.", "The band gap is indirect, from Γ to the zone-boundary point k = (0.5, 0, 0). Both edges of the gap belong to the minority spin. The least direct gap within one spin lies at a point near k = (0.14, 0, 0.05). Here k is in the reciprocal axes of the conventional cell.", "Its band edges weren't searched for again with spin–orbit coupling, so its gap with that may be too wide."]}, "run_times": {"relaxation_and_ground_state": ["The learned potential PET-MAD, first guess at the structure, which DFT may not use (44 atoms): 20 s on 4 vCPUs (AMD EPYC).", "Our DFT code, r²SCAN single point, 22 runs: from 14 s (44 atoms, 36 k-points, light settings) to 3.5 min (44 atoms, 60 k-points, spin-polarised) on 16 vCPUs (AMD EPYC), summing to 21 min.", "Our DFT code, r²SCAN relaxation, 2 runs (44 atoms, spin-polarised): 46 s (20 k-points, 6 steps) and 1.9 min (36 k-points, 8 steps) on 16 vCPUs (AMD EPYC).", "Our DFT code, r²SCAN single point with band energies, 3 runs (44 atoms, spin-polarised): from 42 s (20 k-points, bands at 20 k-points) to 1.9 min (60 k-points, bands at 86 k-points) on 16 vCPUs (AMD EPYC), summing to 4.0 min.", "Our DFT code, r²SCAN+SOC single point with band energies (44 atoms, 20 k-points, bands at 20 k-points): 2.0 min on 16 vCPUs (AMD EPYC).", "Together these used 7.8 vCPU-hours."]}}